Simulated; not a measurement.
{"formula": "Ba3CaRuO6", "space_group": "R-3c", "property": "surface energy and band edges", "of": {"face": "(0 1 -1 2)", "termination": "half a plane of BaCa, with O at 0.69 Å beneath it as cut"}, "method": {"name": "r²SCAN on a slab", "program": "dft", "known_error": "Magnets with a gap are untested, and on ten faces of other crystals ionisation energies were on average 0.8 eV too low in r²SCAN and 0.4 eV off in HSE06, and up to 1.7 and 1.1 too low."}, "notes": ["The slab was started in the crystal's magnetic order, and no other was tried at the face.", "The band edges given are the crystal's own.", "The surface stress is rough: in our test on one face of a metal, it went from 0.8 to 1.9 N/m with the mesh and the thickness.", "The moments are sizes, for each element's outermost atoms, however deep those lie. Each is within a sphere whose radius is about 0.4 of its atom's shortest bond, so a change in that bond at the face changes the value by that alone.", "The cut leaves half of one plane on each side, and a face that ends in a whole plane can have very different values.", "The cut breaks 16.4 Ba–O (2.69 to 2.92 Å) and 8.2 Ca–O (2.36 Å) bonds per nm², for the two new faces together.", "The slab's atoms weren't shaken in DFT, so any distortion that orders the orbitals at the face may have been missed. In our tests with a U on six faces whose ions have a choice of orbitals, shaking lowered two surface energies, by 12 and 23%.", "The slab is bare and stoichiometric. A learned potential (PET-OMat) chose its cut and starting positions, from which r²SCAN relaxed it, with its middle held. A reconstruction may have been missed.", "The remaining notes are on the crystal's structure and ground state.", "r²SCAN can choose the wrong magnetic order, or give one to a crystal that really has none."], "caution": "Some of these results are doubtful; see the notes after them.", "values": {"surface_energy_J_per_m2": 1.16, "ionisation_energy_eV": 2.34, "electron_affinity_eV": 1.92, "work_function_eV": 2.22, "gap_at_face_eV": 0.0, "tensile_surface_stress_averaged_over_directions_N_per_m": 0.5, "outer_atoms_move_out_from_slab_middle_A": {"Ba": -0.14, "Ca": -0.03}, "moment_within_spheres_of_topmost_atoms_μB": {"Ru": 1.2}, "their_moment_within_spheres_in_the_crystal_μB": {"Ru": 1.17}}, "structure": {"cell": {"a": 10.308, "c": 11.613}, "sites": [["Ba", "18e", 0.361, 0, 0.25], ["Ca", "6a", 0, 0, 0.25], ["Ru", "6b", 0, 0, 0], ["O", "36f", 0.0198, 0.1686, 0.3956]], "relaxed_in": "r²SCAN", "starting_structure": "a guess, made by putting other elements into another crystal's structure, and relaxing or resizing it with learned potentials", "slab": {"atoms": 110, "thickness_A": 24.3, "surface_cell": {"a": 7.1, "b": 10.31, "gamma": 90.0}}}, "ground_state": {"method": "r²SCAN", "program": "dft", "energy_above_hull_meV_per_atom": 0, "magnetic_order": "antiferromagnetic"}, "notes_on_the_results": {"notes": ["The slab has next to no gap. That may be because its faces have states of their own, but also because its d or f electrons have filled other orbitals than in the crystal, so all its values are doubtful.", "A calculation of the band edges in HSE06 failed.", "Another cut of this face gives 1.03 J/m², as the mean of its two sides.", "The remaining notes are on the crystal's structure and ground state.", "Without a U, the gap in r²SCAN of a compound with moments on an open d shell can be several times too narrow.", "The ground state leaves out spin–orbit coupling, which is strong on Ru, and can change or remove the moments, and with them the order and any gap."]}, "run_times": {"this_property": ["The learned potential PET-OMat, first guess at the structure, which DFT may not use (22 atoms): 16 s on 4 vCPUs (AMD EPYC).", "The learned potential PET-OMat, screening and relaxations of candidate slabs, 4 runs: from 82 s (at most 96 atoms, 1 face) to 4.1 min (at most 96 atoms, 10 faces) on 16 vCPUs (AMD EPYC), summing to 10 min.", "r²SCAN relaxation in a fixed cell, 9 runs (spin-polarised, cell with vacuum): from 2.4 min (44 atoms, 16 k-points, 7 steps) to 16 min (110 atoms, 12 k-points, 7 steps) on 16 vCPUs (AMD EPYC), summing to 58 min.", "r²SCAN single point, 18 runs (spin-polarised): from 19 s (22 atoms, 84 k-points) to 18 min (110 atoms, 48 k-points, cell with vacuum) on 16 vCPUs (AMD EPYC), summing to 63 min.", "r²SCAN single point with band energies, 5 runs (spin-polarised): from 9 s (22 atoms, 54 k-points, bands at 1 k-point) to 25 min (110 atoms, 48 k-points, bands at 17 k-points, cell with vacuum) on 16 vCPUs (AMD EPYC), summing to 45 min.", "r²SCAN single point with band energies (22 atoms, 3×3×3 k-mesh, bands at 1 k-point, spin-polarised): 15 s on 4 vCPUs (AMD EPYC).", "HSE06 single point with band energies (22 atoms, 3×3×3 k-mesh, bands at 2 k-points, spin-polarised): 80 s on 16 vCPUs (AMD EPYC).", "HSE06 single point, 3 runs (spin-polarised, cell with vacuum): from 6.3 min (44 atoms, 9 k-points) to 13 min (66 atoms, 6 k-points) on 16 vCPUs (AMD EPYC), summing to 27 min.", "HSE06 single point, unfinished (66 atoms, 6 k-points, spin-polarised, cell with vacuum): 5.0 h on 32 vCPUs (Intel Xeon).", "Together these used 214 vCPU-hours.", "These runs were for 4 cuts of its faces together."]}}